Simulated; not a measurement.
{"formula": "Sb2OF8", "space_group": "C2/m", "property": "Mössbauer parameters", "of": {"nucleus": "121Sb"}, "method": {"name": "r²SCAN+rVV10", "program": "dft", "known_error": "In our tests its isomer shifts missed 16 measured ones by 0.5 mm/s on average, and its quadrupole couplings missed 83 measured ones of various elements, three of them Sb's, by 10% in the median."}, "notes": ["The parameters are for atoms at rest. Velocities are for the γ ray of 37.13 keV. The coupling is eQVzz, for the ground level's tabulated quadrupole moment Q of −543 mb (Stone, IAEA, INDC(NDS)-0833, 2021).", "The isomer shift is against InSb, from the density at the nucleus by a straight line that is fitted to the measured shifts of 16 sites. In our tests that line put InSb itself at +0.47 mm/s, and not at zero. How well it ranks similar crystals hasn't been tested.", "Spin–orbit coupling is left out, which can move the gradients at and beside Sb. In our tests it moved some heavy elements' by next to nothing, and Bi's in Bi₂Se₃ by over half.", "Where the asymmetry is near 1, the signs and Vzz's axis say little.", "The remaining notes are on the crystal's structure and ground state.", "The gap of a halide in r²SCAN+rVV10 is typically 25 to 35% too narrow, by our tests."], "structure": {"cell": {"a": 10.249, "b": 6.409, "c": 5.73, "beta": 112.86}, "sites": [["Sb", "4i", 0.1839, 0, 0.0019], ["O", "2a", 0, 0, 0], ["F", "4i", 0.1328, 0, 0.6555], ["F", "4i", 0.282, 0, 0.3493], ["F", "8j", 0.1462, 0.3149, 0.998]], "relaxed_in": "r²SCAN+rVV10", "starting_structure": "a calculated one from the Alexandria database"}, "values": {"sites": {"Sb": {"isomer_shift_mm_per_s": 9.48, "quadrupole_coupling_mm_per_s": -8.68, "Vzz_1e21_V_per_m2": 19.8, "asymmetry": 0.82, "Vzz_axis": "along b (towards a neighbouring F)"}}}, "ground_state": {"method": "r²SCAN+rVV10", "program": "dft", "energy_above_hull_meV_per_atom": 77, "magnetic_order": "none"}, "notes_on_the_results": {"notes": ["By Löwdin's projections, Sb's valence shell holds 0.90 s and 1.50 p electrons, of which the p orbital along the axis of Vzz holds 0.50 electrons, and the two across it 0.50 each on average. These counts move charge from anions to cations, so they compare only between sites with like neighbours, and to about 0.03 electron. In our tests an imbalance of under 0.2 electron followed the gradient poorly. In a few test crystals an s electron was worth about −19 mm/s of shift, and a p electron +1.", "The remaining notes are on the crystal's structure and ground state.", "Another structure of this formula, one from the Materials Project in space group P2/c, whose strongest bonds, judged by their lengths, form chains, lies 18 meV per atom below the crystal."]}, "run_times": {"this_property": ["r²SCAN+rVV10 single point with electric field gradients (11 atoms, 216 k-points): 7 s on 16 vCPUs (Intel Xeon).", "r²SCAN+rVV10 single point (11 atoms, 216 k-points): 9 s on 16 vCPUs (Intel Xeon).", "Together these used 4.3 vCPU-minutes."]}}